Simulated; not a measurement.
{"material": "Mg₂Y on β-Ga₂O₃(100)", "family": "contacts to zinc oxide and gallium oxide", "design": {"semiconductor": "beta-Ga2O3", "face": "(100)", "contact": "Mg2Y"}, "name": "Mg₂Y on β-Ga₂O₃(100)", "semiconductor": "beta-Ga2O3", "semiconductor_face": "(100)", "contact": "Mg2Y", "contact_structure": "relaxed from COD 1538856", "contact_space_group": "P6_3/mmc", "spin": "none, so any magnetic order is left out", "terminating_element": null, "segregated_element": null, "method": "Periodic cells of alternating semiconductor and contact, each with two interfaces and its own orientation of the contact, which takes the strain. The learned potential PET-MAD chose each cell's endings and arrangement. The DFT code then relaxed all but the semiconductor's middle in r²SCAN (PAW, 480 eV). A barrier joins r²SCAN's Fermi level to the bulk's HSE06 band edges through the electrostatic potential in that middle. It and the interface energy are means of the cell's two interfaces. The interface energy is against the bulk semiconductor and the strained contact, whose strain energy is the learned potential's, at the chemical potentials given, which are in the middle of any range that is left free, and against the pure element for any added atoms. That with no reservoir has each cell at the potentials that favour it least, of those that the two crystals allow. A relaxation has settled once its forces are under 0.12 eV/Å and the next step promises under 0.03 eV, or once they are under 0.35 eV/Å and two steps have gained under 0.03 eV.", "check_against_measurements": {"summary": "This method failed its comparison with measurements on such contacts. Against published electron barriers of 28 contacts on ZnO and β-Ga₂O₃, it was 0.57 eV off (root mean square), and 0.28 eV too low on average. The difference between two contacts was 0.75 eV off, which is worse than the 0.25 eV of predicting none, as it makes barriers vary with the metal far more than measured ones do. Compounds and interface energies are unchecked. That comparison came before the search was made to favour stoichiometric faces, and a rerun of most of its cases was still worse than predicting none. The calculated gaps of ZnO and β-Ga₂O₃ are only 2.50 and 4.19 eV, against a measured 3.35 (as quoted in Allen's thesis, University of Canterbury, 2008) and 4.88 (as quoted by Mock et al., Physical Review B 96, 245205, 2017), so hole barriers are probably too low. So these values are this method's, and aren't known to be a real contact's.", "properties": {}}, "notes": ["every interface is clean and at 0 K; the search lets the outer 3 to 4 Å of each crystal mix, which for a reactive metal can take up most or all of the contact, as that may be only 11 Å thick", "the search is short and can miss the lowest arrangement, and the barriers have no image lowering or band bending", "the k-mesh is shifted to leave out the zone's centre, so states at a band's very edge aren't sampled; a negative barrier means that the Fermi level lies in the band, and its size is rough", "in choosing the cells, any more or less O than a stoichiometric face has was priced at whichever end of the semiconductor's range of chemical potentials favours it least"], "caution": "Some of these results are doubtful; see the notes after them.", "electron_barrier_eV": -0.01, "hole_barrier_eV": 4.2, "hse06_band_gap_eV": 4.19, "interface_energy_J_per_m2": -4.7, "interface_energy_with_no_reservoir_J_per_m2": -4.01, "values_are": "means over the cells", "cells_without_a_result": 0, "barrier_standard_error_eV": 0.27, "barrier_standard_error_is": "from the 0.27 eV by which such a contact's cells usually scatter", "chemical_potentials_against_the_elements_eV": {"Ga": -2.61, "O": -1.74, "Mg": -0.09, "Y": -0.18}, "cells": [{"contact_face": "(10-11)", "contact_strains_percent": [4.0, 0.4], "area_angstrom2": 70.6, "formula": "Ga73Mg28O113Y14", "electron_barrier_eV": -0.01, "hole_barrier_eV": 4.2, "interface_energy_J_per_m2": -4.7, "rough_electron_barriers_at_the_semiconductors_upper_and_lower_faces_from_the_field_in_its_middle_eV": [0.19, -0.21], "k_mesh": [4, 2, 1], "largest_force_eV_per_angstrom": 0.057, "relaxation_settled": true, "thickest_mixed_layer_angstrom": 5.1, "contact_atoms": 42, "contact_atoms_over_3.6_angstrom_from_the_semiconductors": 6, "structure_from_the_learned_potential": {"lattice_angstrom": [[-6.077, 0.0, 0.0], [-3.038, -11.616, 0.0], [1.112, 5.023, 42.483]], "species": ["Ga", "Mg", "Mg", "Ga", "Y", "Ga", "Ga", "Ga", "Y", "Y", "O", "O", "Y", "O", "Mg", "Mg", "O", "Mg", "Mg", "Mg", "Mg", "O", "O", "O", "O", "O", "O", "O", "O", "O", "O", "O", "O", "Ga", "Ga", "Ga", "Ga", "Ga", "Ga", "Ga", "Ga", "O", "O", "O", "O", "O", "O", "O", "O", "Ga", "Ga", "Ga", "Ga", "Ga", "Ga", "Ga", "Ga", "O", "O", "O", "O", "O", "O", "O", "O", "O", "O", "O", "O", "O", "O", "O", "O", "Ga", "Ga", "Ga", "Ga", "Ga", "Ga", "Ga", "Ga", "O", "O", "O", "O", "O", "O", "O", "O", "Ga", "Ga", "Ga", "Ga", "Ga", "Ga", "Ga", "Ga", "O", "O", "O", "O", "O", "O", "O", "O", "O", "O", "O", "O", "O", "O", "O", "O", "Ga", "Ga", "Ga", "Ga", "Ga", "Ga", "Ga", "Ga", "O", "O", "O", "O", "O", "O", "O", "O", "Ga", "Ga", "Ga", "Ga", "Ga", "Ga", "Ga", "Ga", "O", "O", "O", "O", "O", "O", "O", "O", "O", "O", "O", "O", "O", "O", "O", "O", "Ga", "Ga", "Ga", "Ga", "Ga", "Ga", "Ga", "Ga", "O", "O", "O", "O", "O", "O", "O", "O", "Ga", "Ga", "Ga", "Ga", "Ga", "Ga", "Ga", "O", "O", "O", "O", "O", "O", "O", "Ga", "O", "Mg", "O", "O", "Mg", "Mg", "Mg", "Y", "O", "O", "O", "O", "O", "O", "Ga", "Y", "Y", "O", "Ga", "Mg", "Mg", "Ga", "Y", "Ga", "Mg", "Y", "Mg", "Mg", "Mg", "Mg", "Mg", "Y", "Y", "Mg", "Mg", "Mg", "Y", "Y", "Mg", "Mg", "Mg", "Mg", "Mg", "Y"], "cartesian_positions_angstrom": [[-4.725, -1.709, -18.123], [-4.758, -5.744, -16.928], [-4.91, -8.822, -16.786], [-5.937, -3.202, -16.134], [-3.056, -2.845, -15.783], [-7.673, -9.515, -16.37], [-7.492, -5.028, -16.753], [-3.099, 0.015, -16.199], [-0.108, -0.32, -15.886], [-7.631, -7.105, -14.042], [-3.113, -11.731, -13.623], [-3.096, -5.746, -13.408], [-7.521, -10.222, -13.399], [-6.083, -5.756, -13.373], [-4.529, -1.53, -13.089], [-4.614, -4.387, -13.191], [-2.967, -0.059, -13.057], [-4.568, -7.144, -13.03], [-1.536, -1.455, -13.041], [-4.556, -10.181, -13.075], [-1.522, -4.361, -13.056], [-3.099, -8.665, -13.018], [-3.019, -2.897, -13.509], [-5.995, -8.643, -13.046], [-6.09, -2.889, -12.816], [-4.504, -1.581, -11.02], [-7.608, -10.017, -11.083], [-4.491, -4.194, -11.06], [-7.593, -7.369, -11.05], [-4.538, -9.996, -11.057], [-4.559, -7.332, -11.019], [-1.593, -4.199, -11.026], [-1.563, -1.59, -10.987], [-6.091, -8.636, -10.903], [-3.018, -8.642, -10.912], [-6.076, -2.902, -10.851], [-3.043, -2.896, -10.657], [-7.58, -11.577, -10.034], [-1.527, -5.818, -10.037], [-4.563, -11.566, -10.03], [-4.55, -5.762, -10.003], [-3.031, -11.584, -9.043], [-6.074, -11.566, -9.018], [-6.084, -5.723, -9.031], [-3.031, -5.734, -9.007], [-6.078, -8.72, -8.987], [-6.071, -2.91, -8.941], [-3.035, -8.717, -8.986], [-3.044, -2.905, -8.82], [-4.555, -8.695, -7.912], [-7.595, -8.695, -7.906], [-1.487, -2.88, -7.812], [-4.59, -2.876, -7.8], [-6.075, -0.03, -7.044], [-3.036, -0.048, -7.038], [-3.037, -5.88, -7.037], [-6.079, -5.879, -7.039], [-1.506, -1.249, -7.02], [-7.593, -7.082, -7.055], [-4.567, -1.246, -7.009], [-4.56, -7.079, -7.064], [-4.555, -10.267, -6.932], [-7.594, -10.267, -6.928], [-1.507, -4.475, -6.897], [-4.568, -4.478, -6.899], [-3.039, -11.459, -5.076], [-6.074, -11.463, -5.08], [-6.076, -5.663, -5.077], [-3.039, -5.662, -5.082], [-3.038, -8.846, -4.931], [-6.076, -8.846, -4.931], [-6.076, -3.038, -4.931], [-3.038, -3.038, -4.931], [-7.596, -10.055, -4.864], [-4.557, -10.055, -4.864], [-4.557, -4.247, -4.864], [-1.519, -4.247, -4.864], [-6.076, -1.428, -4.054], [-3.038, -1.428, -4.054], [-6.076, -7.236, -4.054], [-3.038, -7.236, -4.054], [-4.557, -1.385, -3.02], [-1.519, -1.385, -3.02], [-4.557, -7.193, -3.02], [-7.596, -7.193, -3.02], [-7.596, -10.19, -2.931], [-4.557, -10.19, -2.931], [-4.557, -4.382, -2.931], [-1.519, -4.382, -2.931], [-6.076, -10.147, -1.897], [-3.038, -10.147, -1.897], [-3.038, -4.339, -1.897], [-6.076, -4.339, -1.897], [-4.557, -1.52, -1.087], [-1.519, -1.52, -1.087], [-4.557, -7.328, -1.087], [-7.596, -7.328, -1.087], [-3.038, -2.729, -1.02], [-6.076, -2.729, -1.02], [-3.038, -8.537, -1.02], [-6.076, -8.537, -1.02], [-3.038, -0.118, -0.913], [-6.076, -0.118, -0.913], [-3.038, -5.926, -0.913], [-6.076, -5.926, -0.913], [-4.557, -1.303, 0.913], [-1.519, -1.303, 0.913], [-4.557, -7.111, 0.913], [-7.596, -7.111, 0.913], [-7.596, -10.308, 1.02], [-4.557, -10.308, 1.02], [-4.557, -4.5, 1.02], [-1.519, -4.5, 1.02], [-6.076, -11.517, 1.087], [-3.038, -11.517, 1.087], [-3.038, -5.709, 1.087], [-6.076, -5.709, 1.087], [-4.557, -2.89, 1.897], [-1.519, -2.89, 1.897], [-4.557, -8.698, 1.897], [-7.596, -8.698, 1.897], [-3.038, -2.847, 2.931], [-6.076, -2.847, 2.931], [-3.038, -8.655, 2.931], [-6.076, -8.655, 2.931], [-3.038, -0.036, 3.02], [-6.076, -0.036, 3.02], [-3.038, -5.844, 3.02], [-6.076, -5.844, 3.02], [-4.557, -11.61, 4.054], [-7.596, -11.61, 4.054], [-1.519, -5.802, 4.054], [-4.557, -5.802, 4.054], [-3.038, -2.982, 4.864], [-6.076, -2.982, 4.864], [-3.038, -8.79, 4.864], [-6.076, -8.79, 4.864], [-1.519, -4.192, 4.931], [-4.557, -4.192, 4.931], [-7.596, -10.0, 4.931], [-4.557, -10.0, 4.931], [-1.521, -1.581, 5.072], [-4.561, -1.57, 5.073], [-7.594, -7.376, 5.095], [-4.553, -7.381, 5.073], [-3.055, -2.762, 6.91], [-6.058, -8.568, 6.913], [-6.055, -2.762, 6.913], [-3.063, -8.574, 6.922], [-3.04, -0.164, 7.008], [-6.112, -0.162, 7.023], [-6.038, -5.971, 7.041], [-3.043, -5.978, 7.056], [-1.533, -1.378, 7.028], [-4.574, -1.345, 7.029], [-7.581, -7.167, 7.056], [-4.547, -7.193, 7.051], [-6.041, -10.162, 7.839], [-3.137, -10.162, 7.862], [-3.059, -4.345, 7.847], [-5.991, -4.347, 7.853], [-7.62, -10.158, 8.793], [-1.489, -4.323, 8.818], [-1.542, -1.452, 9.006], [-4.602, -10.153, 9.034], [-4.574, -1.491, 9.024], [-4.519, -4.307, 9.03], [-7.569, -7.285, 9.028], [-4.546, -7.295, 9.077], [-6.102, -1.424, 10.019], [-3.05, -1.462, 10.018], [-3.011, -7.233, 10.043], [-6.068, -7.334, 10.085], [-7.623, -10.214, 10.61], [-1.444, -4.44, 10.643], [-4.505, -4.256, 10.988], [-6.19, -3.034, 11.032], [-3.033, -11.454, 11.023], [-2.941, -8.856, 11.023], [-6.197, -8.936, 11.066], [-6.086, -5.711, 11.062], [-2.888, -5.653, 11.068], [-2.874, -2.999, 11.094], [-4.621, -10.165, 11.074], [-6.262, -11.551, 11.138], [-1.452, -2.458, 12.669], [-4.477, -4.48, 12.859], [-4.456, -10.012, 13.028], [-4.103, -0.511, 13.016], [-5.809, -5.996, 13.118], [-2.869, -5.599, 13.233], [-2.492, -8.691, 13.243], [-4.269, -7.279, 13.303], [-5.745, -1.607, 13.464], [-1.292, -4.132, 13.672], [-2.487, -1.217, 13.728], [-7.481, -6.892, 13.635], [-7.858, -10.615, 14.035], [-5.198, -8.649, 14.297], [-0.842, -0.045, 14.422], [-5.325, -3.445, 14.531], [-5.494, -5.602, 15.319], [-2.188, -3.937, 15.599], [-7.109, -6.736, 15.61], [-7.127, -10.134, 15.886], [-3.616, -8.924, 16.353], [-4.089, -5.749, 16.838], [-0.758, -2.438, 17.001], [-3.554, -1.468, 16.945], [-3.663, -11.38, 18.085], [-2.238, -8.224, 18.526], [-5.33, -8.361, 18.525], [-6.978, -5.466, 18.711], [-2.289, -2.728, 19.343], [-5.218, -2.827, 19.213], [-6.763, -11.176, 20.078], [-3.843, -5.736, 20.644], [-3.762, -9.427, 20.877], [-0.707, -0.94, 21.236], [-6.836, -4.162, 21.464], [-6.846, -7.802, 21.51], [-3.818, -2.403, 22.349], [-5.274, -10.776, 23.311], [-8.234, -10.79, 23.27], [-3.724, -8.044, 23.634], [-5.362, -5.453, 23.686], [-2.271, -5.385, 23.645], [-0.889, -2.329, 24.328]]}, "structure_relaxed_in_r2scan": {"lattice_angstrom": [[-6.077, 0.0, 0.0], [-3.038, -11.616, 0.0], [1.155, 4.923, 42.316]], "species": ["Ga", "Mg", "Mg", "Ga", "Y", "Ga", "Ga", "Ga", "Y", "Y", "O", "O", "Y", "O", "Mg", "Mg", "O", "Mg", "Mg", "Mg", "Mg", "O", "O", "O", "O", "O", "O", "O", "O", "O", "O", "O", "O", "Ga", "Ga", "Ga", "Ga", "Ga", "Ga", "Ga", "Ga", "O", "O", "O", "O", "O", "O", "O", "O", "Ga", "Ga", "Ga", "Ga", "Ga", "Ga", "Ga", "Ga", "O", "O", "O", "O", "O", "O", "O", "O", "O", "O", "O", "O", "O", "O", "O", "O", "Ga", "Ga", "Ga", "Ga", "Ga", "Ga", "Ga", "Ga", "O", "O", "O", "O", "O", "O", "O", "O", "Ga", "Ga", "Ga", "Ga", "Ga", "Ga", "Ga", "Ga", "O", "O", "O", "O", "O", "O", "O", "O", "O", "O", "O", "O", "O", "O", "O", "O", "Ga", "Ga", "Ga", "Ga", "Ga", "Ga", "Ga", "Ga", "O", "O", "O", "O", "O", "O", "O", "O", "Ga", "Ga", "Ga", "Ga", "Ga", "Ga", "Ga", "Ga", "O", "O", "O", "O", "O", "O", "O", "O", "O", "O", "O", "O", "O", "O", "O", "O", "Ga", "Ga", "Ga", "Ga", "Ga", "Ga", "Ga", "Ga", "O", "O", "O", "O", "O", "O", "O", "O", "Ga", "Ga", "Ga", "Ga", "Ga", "Ga", "Ga", "O", "O", "O", "O", "O", "O", "O", "Ga", "O", "Mg", "O", "O", "Mg", "Mg", "Mg", "Y", "O", "O", "O", "O", "O", "O", "Ga", "Y", "Y", "O", "Ga", "Mg", "Mg", "Ga", "Y", "Ga", "Mg", "Y", "Mg", "Mg", "Mg", "Mg", "Mg", "Y", "Y", "Mg", "Mg", "Mg", "Y", "Y", "Mg", "Mg", "Mg", "Mg", "Mg", "Y"], "cartesian_positions_angstrom": [[-4.674, -1.712, -18.033], [-4.807, -5.745, -16.77], [-4.946, -8.844, -16.618], [-5.896, -3.214, -15.854], [-3.051, -2.864, -15.716], [-7.707, -9.51, -16.304], [-7.481, -5.013, -16.542], [-3.064, 0.072, -16.116], [-0.162, -0.302, -15.888], [-7.639, -7.076, -13.984], [-3.118, -11.702, -13.532], [-3.101, -5.743, -13.289], [-7.512, -10.224, -13.423], [-6.092, -5.759, -13.249], [-4.562, -1.519, -13.064], [-4.623, -4.371, -13.174], [-2.999, -0.051, -12.915], [-4.573, -7.129, -12.978], [-1.554, -1.437, -13.024], [-4.555, -10.191, -13.07], [-1.525, -4.346, -13.019], [-3.094, -8.658, -12.925], [-3.031, -2.899, -13.301], [-6.0, -8.631, -12.925], [-6.106, -2.887, -12.746], [-4.53, -1.583, -10.96], [-7.615, -10.011, -11.026], [-4.508, -4.193, -10.993], [-7.598, -7.378, -10.957], [-4.534, -9.999, -11.008], [-4.558, -7.335, -10.952], [-1.594, -4.2, -10.96], [-1.563, -1.588, -10.93], [-6.094, -8.645, -10.911], [-3.019, -8.651, -10.914], [-6.084, -2.901, -10.833], [-3.052, -2.891, -10.703], [-7.586, -11.573, -10.028], [-1.533, -5.81, -10.01], [-4.574, -11.567, -10.018], [-4.553, -5.76, -9.982], [-3.038, -11.585, -9.004], [-6.084, -11.563, -8.979], [-6.086, -5.729, -8.983], [-3.038, -5.743, -8.958], [-6.077, -8.718, -8.949], [-6.079, -2.91, -8.898], [-3.039, -8.715, -8.941], [-3.05, -2.899, -8.824], [-4.558, -8.691, -7.904], [-7.596, -8.691, -7.904], [-1.507, -2.878, -7.823], [-4.584, -2.874, -7.811], [-6.08, -0.042, -7.049], [-3.042, -0.053, -7.039], [-3.04, -5.888, -7.031], [-6.08, -5.882, -7.037], [-1.516, -1.26, -6.971], [-7.594, -7.091, -6.995], [-4.569, -1.258, -6.961], [-4.564, -7.09, -6.997], [-4.558, -10.266, -6.891], [-7.598, -10.265, -6.889], [-1.515, -4.47, -6.863], [-4.568, -4.472, -6.863], [-3.04, -11.453, -5.045], [-6.077, -11.456, -5.046], [-6.078, -5.654, -5.043], [-3.04, -5.654, -5.047], [-3.038, -8.846, -4.931], [-6.076, -8.846, -4.931], [-6.076, -3.038, -4.931], [-3.038, -3.038, -4.931], [-7.596, -10.055, -4.864], [-4.557, -10.055, -4.864], [-4.557, -4.247, -4.864], [-1.519, -4.247, -4.864], [-6.076, -1.428, -4.054], [-3.038, -1.428, -4.054], [-6.076, -7.236, -4.054], [-3.038, -7.236, -4.054], [-4.557, -1.385, -3.02], [-1.519, -1.385, -3.02], [-4.557, -7.193, -3.02], [-7.596, -7.193, -3.02], [-7.596, -10.19, -2.931], [-4.557, -10.19, -2.931], [-4.557, -4.382, -2.931], [-1.519, -4.382, -2.931], [-6.076, -10.147, -1.897], [-3.038, -10.147, -1.897], [-3.038, -4.339, -1.897], [-6.076, -4.339, -1.897], [-4.557, -1.52, -1.087], [-1.519, -1.52, -1.087], [-4.557, -7.328, -1.087], [-7.596, -7.328, -1.087], [-3.038, -2.729, -1.02], [-6.076, -2.729, -1.02], [-3.038, -8.537, -1.02], [-6.076, -8.537, -1.02], [-3.038, -0.118, -0.913], [-6.076, -0.118, -0.913], [-3.038, -5.926, -0.913], [-6.076, -5.926, -0.913], [-4.557, -1.303, 0.913], [-1.519, -1.303, 0.913], [-4.557, -7.111, 0.913], [-7.596, -7.111, 0.913], [-7.596, -10.308, 1.02], [-4.557, -10.308, 1.02], [-4.557, -4.5, 1.02], [-1.519, -4.5, 1.02], [-6.076, -11.517, 1.087], [-3.038, -11.517, 1.087], [-3.038, -5.709, 1.087], [-6.076, -5.709, 1.087], [-4.557, -2.89, 1.897], [-1.519, -2.89, 1.897], [-4.557, -8.698, 1.897], [-7.596, -8.698, 1.897], [-3.038, -2.847, 2.931], [-6.076, -2.847, 2.931], [-3.038, -8.655, 2.931], [-6.076, -8.655, 2.931], [-3.038, -0.036, 3.02], [-6.076, -0.036, 3.02], [-3.038, -5.844, 3.02], [-6.076, -5.844, 3.02], [-4.557, -11.61, 4.054], [-7.596, -11.61, 4.054], [-1.519, -5.802, 4.054], [-4.557, -5.802, 4.054], [-3.038, -2.982, 4.864], [-6.076, -2.982, 4.864], [-3.038, -8.79, 4.864], [-6.076, -8.79, 4.864], [-1.519, -4.192, 4.931], [-4.557, -4.192, 4.931], [-7.596, -10.0, 4.931], [-4.557, -10.0, 4.931], [-1.52, -1.592, 5.023], [-4.56, -1.584, 5.03], [-7.59, -7.38, 5.05], [-4.551, -7.382, 5.036], [-3.033, -2.768, 6.877], [-6.062, -8.562, 6.858], [-6.067, -2.767, 6.883], [-3.056, -8.569, 6.86], [-3.041, -0.145, 6.907], [-6.111, -0.148, 6.923], [-6.038, -5.943, 7.006], [-3.016, -5.948, 7.008], [-1.534, -1.369, 7.015], [-4.571, -1.341, 7.013], [-7.569, -7.149, 7.05], [-4.534, -7.16, 7.044], [-6.051, -10.163, 7.81], [-3.139, -10.164, 7.824], [-3.004, -4.339, 7.907], [-6.015, -4.338, 7.916], [-7.628, -10.16, 8.745], [-1.474, -4.328, 8.922], [-1.549, -1.406, 8.947], [-4.603, -10.16, 8.954], [-4.567, -1.418, 8.939], [-4.504, -4.282, 8.976], [-7.56, -7.316, 8.974], [-4.522, -7.336, 8.984], [-6.095, -1.402, 9.958], [-3.06, -1.441, 9.978], [-3.007, -7.241, 10.001], [-6.038, -7.326, 10.025], [-7.634, -10.186, 10.581], [-1.414, -4.446, 10.866], [-4.494, -4.206, 10.972], [-6.09, -2.965, 10.927], [-3.058, -11.428, 10.946], [-2.938, -8.847, 11.0], [-6.174, -8.94, 10.954], [-5.99, -5.736, 10.954], [-2.967, -5.673, 10.962], [-2.926, -2.94, 11.023], [-4.638, -10.165, 11.102], [-6.29, -11.534, 11.092], [-1.409, -2.488, 12.708], [-4.484, -4.424, 12.854], [-4.51, -10.04, 13.002], [-4.121, -0.546, 12.999], [-5.935, -5.895, 13.068], [-2.932, -5.624, 13.066], [-2.599, -8.677, 13.279], [-4.388, -7.261, 13.244], [-5.753, -1.679, 13.516], [-1.348, -4.392, 12.798], [-2.517, -1.275, 13.72], [-7.601, -6.881, 13.656], [-7.912, -10.637, 13.962], [-5.301, -8.59, 14.317], [-0.862, -0.06, 14.425], [-5.069, -3.407, 14.65], [-5.611, -5.491, 15.237], [-2.4, -3.958, 16.409], [-7.293, -6.528, 15.567], [-7.183, -10.091, 15.784], [-3.65, -9.022, 16.311], [-4.28, -6.05, 16.78], [-0.752, -2.222, 16.89], [-3.453, -1.209, 17.058], [-3.429, -11.373, 18.113], [-2.268, -8.264, 18.492], [-5.366, -8.567, 18.534], [-7.098, -5.54, 18.677], [-2.245, -2.784, 19.206], [-5.185, -2.84, 19.07], [-6.683, -11.219, 20.211], [-3.87, -5.714, 20.571], [-3.73, -9.535, 20.899], [-0.654, -1.01, 21.225], [-6.806, -4.153, 21.385], [-6.938, -7.812, 21.45], [-3.799, -2.449, 22.305], [-5.209, -10.884, 23.361], [-8.197, -10.798, 23.361], [-3.788, -8.038, 23.482], [-5.399, -5.507, 23.619], [-2.305, -5.372, 23.52], [-0.859, -2.367, 24.315]]}}], "notes_on_the_results": {"notes": ["in cell 1 one or more of the contact's atoms have at least four O neighbours, as in their oxide, which the mixed layer's thickness can miss; the barrier is that of this reacted interface", "at electron barriers under 0.31 eV the Fermi level is inside r²SCAN's own conduction band, whose electrons may hold the barrier up", "in its cell the two crystals have mixed, so the interface isn't abrupt: the barrier there is that of the mixed layer found, and not of the contact's own crystal and face, and the interface energy includes the heat of that reaction, as far as this thin cell and short search let it go", "the search could add or remove atoms at the chemical potentials given, as if from a reservoir, and the interface energy includes what that gained; had the two crystals been their only source, with pure elements left over, the same cells would give −4.01 J/m², or less if those elements reacted in turn", "the valence edge is the highest level on the k-mesh, without spin–orbit coupling, so the gap and the hole barrier may be a little over this method's converged values"]}, "run_times": ["structure search with the learned potential PET-MAD, 2 runs (224 to 228 atoms): 950 to 1,320 s each on 16 vCPUs (AMD EPYC).", "r²SCAN relaxation (228 atoms): 1,644 s on 16 vCPUs (Intel Xeon).", "r²SCAN single point (228 atoms): 1,022 s on 16 vCPUs (AMD EPYC)."]}